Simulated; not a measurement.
{"formula": "Ba2Cu3VS6", "space_group": "C2/c", "property": "dielectric response", "method": {"name": "r²SCAN perturbation theory, at 0 K", "program": "dft", "known_error": "In our tests against measurements, in r²SCAN, electronic permittivities over 5, in transition metals' compounds, were typically 16% too high (12 crystals), and static ones under 20 in those compounds were 13% off (10, mostly measured at room temperature)."}, "notes": ["In our tests on crystals that have gaps under 1.5 eV and no Pb or Bi, the electronic permittivity was up to 40% off.", "Our six compounds of Cu had electronic permittivities 15 to 38% too high.", "The indices and the reflectance, at normal incidence, hold well below the gap and above the vibrations, and the polarisability is by Clausius and Mossotti's relation. A single permittivity is a mean over directions, and the single index and the reflectance follow from the mean electronic permittivity. The principal indices are listed lowest first, and the birefringence is their spread.", "Tensors have x along a and y in the plane of a and b, and a Born tensor is that of the atom at its site's listed position, with a row for each direction of the field. An element's sites are numbered in the structure's order.", "The listed frequencies are harmonic, at Γ and transverse, with each degenerate set given once. Stability away from Γ wasn't calculated.", "The remaining notes are on the crystal's structure and ground state.", "r²SCAN puts Cu's and Ag's filled d levels too high, so such a compound's gap is typically 0.6 to 1.1 eV too narrow, and can close."], "caution": "Some of these results are doubtful; see the notes after them.", "structure": {"cell": {"a": 15.148, "b": 8.961, "c": 10.634, "beta": 133.05}, "sites": [["Ba", "8f", 0.1819, 0.0334, 0.0571], ["Cu", "4e", 0, 0.6651, 0.25], ["Cu", "8f", 0.0103, 0.3348, 0.508], ["V", "4e", 0, 0.3609, 0.25], ["S", "8f", 0.1139, 0.5005, 0.9812], ["S", "8f", 0.1214, 0.1871, 0.7399], ["S", "8f", 0.1209, 0.2268, 0.2554]], "relaxed_in": "r²SCAN", "starting_structure": "a calculated one from the Materials Project"}, "values": {"static_permittivity": 18.3, "electronic_permittivity": 7.98, "ionic_permittivity": 10.3, "refractive_index": 2.83, "principal_refractive_indices": [2.645, 2.871, 2.95], "birefringence": 0.305, "reflectance_below_the_gap": 0.228, "electronic_polarisability_Å3_per_formula_unit": 44.0, "static_permittivity_tensor": [[19.8, 0, 3.4], [0, 17.4, 0], [3.4, 0, 17.7]], "electronic_permittivity_tensor": [[7.93, 0, -0.85], [0, 8.24, 0], [-0.85, 0, 7.77]], "born_charges_e": [{"site": "Ba", "mean": 3.1, "tensor": [[3.14, -0.05, -0.08], [-0.06, 3.12, 0], [0.01, -0.18, 3.04]]}, {"site": "Cu1", "mean": 0.53, "tensor": [[0.96, 0, -0.23], [0, 0.28, 0], [-0.27, 0, 0.37]]}, {"site": "Cu2", "mean": 0.46, "tensor": [[0.23, -0.14, 0], [-0.12, 0.74, -0.23], [0.15, -0.24, 0.4]]}, {"site": "V", "mean": 2.03, "tensor": [[2.28, 0, -1.24], [0, 1.48, 0], [-0.83, 0, 2.33]]}, {"site": "S1", "mean": -1.1, "tensor": [[-0.45, -0.4, 0.7], [0.15, -0.9, 0.87], [-0.21, 0.56, -1.97]]}, {"site": "S2", "mean": -2.31, "tensor": [[-2.38, 0.09, 0.2], [0.21, -2.43, 0.35], [0.18, 0.25, -2.11]]}, {"site": "S3", "mean": -1.43, "tensor": [[-2.16, 1.06, -0.09], [1.27, -1.42, 0.23], [0.43, -0.15, -0.71]]}], "infrared_active_frequencies_cm-1": [44, 45, 52, 56, 62, 75, 80, 85, 85, 92, 94, 103, 113, 116, 134, 145, 156, 185, 188, 223, 229, 231, 240, 255, 260, 268, 282, 325, 329, 401, 451, 474, 487], "permittivity_that_each_adds": [0.06, 0.01, 0.69, 0.0, 3.88, 1.73, 0.17, 0.01, 0.31, 0.81, 0.47, 0.14, 0.32, 0.42, 0.04, 0.06, 0.05, 0.05, 0.06, 0.0, 0.34, 0.03, 0.06, 0.01, 0.01, 0.0, 0.0, 0.14, 0.09, 0.0, 0.1, 0.07, 0.13], "other_optical_frequencies_cm-1": [40, 44, 53, 54, 54, 65, 69, 75, 79, 84, 88, 89, 91, 96, 109, 118, 118, 138, 148, 169, 186, 206, 227, 233, 239, 247, 258, 266, 282, 285, 323, 328, 405, 456, 467, 489], "highest_polar_longitudinal_frequency_cm-1": 499}, "ground_state": {"method": "r²SCAN", "program": "dft", "energy_above_hull_meV_per_atom": 23, "magnetic_order": "none"}, "notes_on_the_results": {"notes": ["The k-mesh may be coarse for the vibrations. It wasn't refined further, since a small error in their forces would change the static permittivity by under 4%.", "The least direct gap is only 0.90 eV in r²SCAN, whose gaps are usually too narrow, so the electronic permittivity and the figures that grow with it may be too large. In our tests r²SCAN's ε∞ was 7% above measurement in GaAs, but 29% in Cu₂O, whose band edge has d states.", "Of the 10.3 that the ions add to the mean permittivity, 3.88 comes from the vibration at 62 cm⁻¹ (kinetic energy 59% Ba, 23% S and 17% Cu) and 1.73 from that at 75 cm⁻¹ (51% Ba, 31% Cu and 16% S). The lowest vibration that adds 0.1 or more is at 52 cm⁻¹ (49% Ba and 38% Cu), and adds 0.69. The polar vibrations' mean frequency, weighted by what each adds and taken over inverse squares, is 73 cm⁻¹.", "The lowest optical vibration's kinetic energy is 70% Ba and 21% S, and the highest one's 51% V and 48% S.", "The structure's symmetry forbids piezoelectricity."]}, "run_times": {"this_property": ["r²SCAN DFPT Γ-point phonons, permittivity and Born charges with their ground state (24 atoms, 45 k-points, further k-points of its own for the field's response): 2.7 min on 16 vCPUs (AMD EPYC)."]}}